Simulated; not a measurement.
{"formula": "MnSn5Se6", "space_group": "C2/m", "property": "refractive index and optical absorption", "method": {"name": "r²SCAN+rVV10 by independent particles, moved to HSE06's gap, without excitons, local fields, phonons or spin–orbit coupling", "program": "dft", "known_error": "We have no test on magnets, and in our tests on 54 other crystals with direct gaps over 1.2 eV, it missed the refractive index measured below the gap by 3% on average."}, "notes": ["In a magnet one shift for all transitions is crude, and those within an ion's own shell, which colour many such crystals, are missing.", "Spin–orbit coupling, which is left out, may change the gap and this spectrum.", "HSE06 can hold up moments and open a false gap in a compound that is really a metal, as many with one d electron or a mixed valence are.", "The onsets share the error of HSE06's gap. In our tests on eight chalcogenides of divalent manganese, HSE06 missed the measured gap by 0.3 eV on average, and was about 1 eV too narrow in the one oxide.", "The remaining notes are on the crystal's structure and ground state.", "r²SCAN+rVV10 can choose the wrong magnetic order, or give one to a crystal that really has none."], "caution": "The crystal's structure or ground state is in some doubt; see the notes after the results.", "structure": {"cell": {"a": 7.26, "b": 12.461, "c": 7.258, "beta": 109.3}, "sites": [["Mn", "2a", 0, 0, 0], ["Sn", "2d", 0, 0.5, 0.5], ["Sn", "4g", 0, 0.3294, 0], ["Sn", "4h", 0, 0.1628, 0.5], ["Se", "4i", 0.2331, 0, 0.7523], ["Se", "8j", 0.2316, 0.1549, 0.2314]], "relaxed_in": "r²SCAN+rVV10", "starting_structure": "a calculated one from the Alexandria database"}, "values": {"refractive_index_at_long_wavelengths": 4.87, "electronic_permittivity": 23.8, "refractive_index_at_589_nm": 5.54, "refractive_index_at_589_nm_by_polarisation": {"at 32° from c": 5.39, "at 13° from a": 5.67, "along b": 5.57}, "birefringence_at_long_wavelengths": 0.137, "birefringence_at_589_nm": 0.283, "abbe_number": null, "onset_of_direct_absorption_at_1_per_μm_eV": 0.67, "onset_above_band_gap_eV": 0.27, "onset_of_direct_absorption_at_10_per_μm_eV": 1.27, "direct_absorption_at_589_nm_per_μm": 68, "efficiency_of_an_ideal_solar_cell_0.5_μm_thick_by_direct_absorption_percent": 8.7}, "ground_state": {"method": "r²SCAN+rVV10", "program": "dft", "energy_above_hull_meV_per_atom": 61, "magnetic_order": "antiferromagnetic"}, "notes_on_the_results": {"notes": ["Every transition is moved up by 0.13 eV, which makes the least direct gap 0.55 eV, as in HSE06. The band gap in HSE06 is 0.40 eV, and without phonons nothing is absorbed between the two.", "The transition across r²SCAN+rVV10's least direct gap is weak: its Kane energy 2|p|²/m is 0.42 eV, as a mean over polarisations. The first transition at that point whose mean Kane energy is 1 eV or more lies 0.91 eV higher.", "Some polarisation reaches 1 per μm at 0.63 eV, and at 0.74 eV all of them do, a spread of 0.11 eV. The first polarisation lies at 7° from a and the last at 37° from c, 79° apart.", "Up to 8 eV, the mean ε₂, smoothed by 0.1 eV, has a peak of 37 at 2.3 eV.", "Light of 589 nm lies above the direct gap, so the index there is the real part of a complex one, which we haven't tested and which can change fast with the wavelength. The mean index doesn't rise from 656 nm to 486, where it is 5.84 and 4.12, so it has no Abbe number.", "Sunlight (AM1.5G) offers 66.9 mA/cm² above the band gap of 0.40 eV, of which a film 500 nm thick on a mirror, with no reflection at its front, absorbs 60.1 by direct transitions. With only the radiative loss of a perfect absorber with that gap, a film's efficiency would be 8.7%.", "The remaining notes are on the crystal's structure and ground state.", "Calculated moments can open a gap as narrow as this crystal's in one that is really a metal, as r²SCAN's do in TaSe₂, though a real gap may also be wider."]}, "run_times": {"this_property": ["HSE06 single point with band energies, 2 runs (24 atoms, 12 k-points, spin-polarised): 74 s (bands at 5 k-points) and 95 s (bands at 8 k-points) on 32 vCPUs (AMD EPYC).", "PBEsol+U single point, 2 runs (24 atoms, 4 k-points, spin-polarised): 13 to 17 s each on 4 vCPUs (AMD EPYC).", "PBEsol+U search for the lowest filling of the orbitals (24 atoms, 4 k-points, spin-polarised, light settings): 19 s on 4 vCPUs (AMD EPYC).", "HSE06 single point with band energies (24 atoms, 12 k-points, bands at 8 k-points, spin-polarised): 41 min on 32 vCPUs (AMD EPYC).", "r²SCAN+rVV10 single point with independent-particle optics, 2 runs (24 atoms, 144 k-points, spin-polarised): 1.8 min (1 k-point for the optics, 41 empty bands) and 1.8 h (122 empty bands, k·p interpolation between the k-points) on 16 vCPUs (AMD EPYC).", "Together these used 53 vCPU-hours."]}}